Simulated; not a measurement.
{"formula": "Tl2CeP2S7", "space_group": "P2_1/c", "property": "a calculation that gave no result", "of": "relaxed structure and ground state", "method": {"name": "BEEF-vdW", "program": "VASP 6.6.1", "in_general": "The crystal is relaxed with density functional theory in VASP, a plane-wave PAW code, using BEEF-vdW, a nonlocal van der Waals functional that was trained on molecules, solids and surfaces, with spin. DFT starts from a learned potential's guess (PET-MAD or PET-OMat) where that lies near the starting structure, and from the starting structure too where the guess goes far. A few collinear magnetic orders are tried wherever a moment survives, and the relaxation keeps the starting symmetry unless such an order lowers it. All this is at 0 K, for perfectly ordered crystals, without zero-point energy, spin–orbit coupling or a Hubbard U. VASP gives the energies, forces and stresses, and our own optimiser moves the atoms and the cell, with the stress corrected for the finite cutoff."}, "notes": ["Its times may leave out other runs that it had begun."], "structure": {"relaxed_in": null, "starting_structure": "a measured one from the Crystallography Open Database", "before_relaxation": {"space_group": "P2_1/c", "cell": {"a": 9.27, "b": 6.675, "c": 20.486, "beta": 108.41}, "sites": [["Tl", "4e", 0.1752, 0.008, 0.313], ["Tl", "4e", 0.2458, 0.5123, 0.4899], ["Ce", "4e", 0.3383, 0.0226, 0.6518], ["P", "4e", 0.0329, 0.0063, 0.4533], ["P", "4e", 0.4324, 0.5118, 0.3349], ["S", "4e", 0.0519, 0.2447, 0.6005], ["S", "4e", 0.0733, 0.7485, 0.0998], ["S", "4e", 0.2194, 0.0004, 0.7659], ["S", "4e", 0.2609, 0.0204, 0.4885], ["S", "4e", 0.4106, 0.0529, 0.2159], ["S", "4e", 0.4497, 0.7477, 0.3991], ["S", "4e", 0.4736, 0.238, 0.8943]]}}, "notes_on_the_results": {"notes": ["It was stopped before it finished."]}, "run_times": {"this_calculation": ["The learned potential PET-MAD, first guess at the structure, which DFT may not use (48 atoms): 18 s on 4 vCPUs (AMD EPYC).", "VASP, BEEF-vdW single point (48 atoms, 6 k-points, spin-polarised, light settings): 13 min on 32 vCPUs (Intel Xeon).", "The learned potential PET-OMat, finite-difference Hessian to precondition DFT's relaxation (48 atoms): 21 s on 4 vCPUs (AMD EPYC).", "VASP, BEEF-vdW relaxation, unfinished (48 atoms, 8 k-points, spin-polarised): 10 h on 32 vCPUs (Intel Xeon).", "Together these used 327 vCPU-hours."]}}